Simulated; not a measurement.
{"formula": "SrCuInS3", "space_group": "P2_1/m", "property": "point defect", "of": {"defect": "V on Cu's site"}, "method": {"name": "DD-RSH-CAM supercell at one k-point, with the atoms held where r²SCAN left them after a search in PBEsol, and corrected for its size", "program": "Our DFT code for the hybrid's energies, with VASP 6.6.1 for the search and the defect's orbitals, our DFT code for the band gap and the permittivities, and pydefect 0.10.1 for the correction", "known_error": "Only four levels of V to Ni in semiconductors were checked, which were 0.5 eV from measured ones on average and up to 1.2. Those checks against measurement, and any on this hybrid's levels in the notes, took its energies from VASP, and weren't repeated with our DFT code's, which are used here."}, "notes": ["Charges from +4 to −4 were calculated, in a supercell of 48 atoms whose images lie 10.2 Å apart. There, at one mean-value k-point, away from Γ, VASP relaxed 57 defect structures with PBEsol, and then, with r²SCAN, the best at each charge that the defect held. A relaxation stops, often at its first step in the second functional, once it is predicted to gain under 4 meV more in the first or 8 meV in the second, and that gain is counted. One that runs out of steps may have up to 50 meV left. The size correction (after Kumagai and Oba) uses a static permittivity of 12 to 21 by axis.", "Only the nearest neighbours are listed, so longer bonds may be left out.", "The remaining notes are on the crystal's structure and ground state.", "r²SCAN puts Cu's and Ag's filled d levels too high, so such a compound's gap is typically 0.6 to 1.1 eV too narrow, and can close."], "caution": "Some of these results are doubtful; see the notes after them.", "structure": {"cell": {"a": 8.117, "b": 3.914, "c": 8.478, "beta": 104.28}, "sites": [["Sr", "2e", 0.1881, 0.25, 0.2435], ["Cu", "2e", 0.0696, 0.25, 0.5795], ["In", "2e", 0.667, 0.25, 0.1561], ["S", "2e", 0.1117, 0.25, 0.8631], ["S", "2e", 0.56, 0.25, 0.8422], ["S", "2e", 0.7754, 0.25, 0.4702]], "relaxed_in": "r²SCAN", "starting_structure": "a calculated one from the Open Quantum Materials Database"}, "values": {"host_band_gap_eV": 2.33, "stable_charges": [2, 1, 0, -1, -2], "transition_levels": [{"charges": "+2/+1", "above_valence_band_eV": 1.13, "below_conduction_band_eV": 1.19}, {"charges": "+1/0", "above_valence_band_eV": 2.01, "below_conduction_band_eV": 0.32}, {"charges": "0/-1", "above_valence_band_eV": 2.07, "below_conduction_band_eV": 0.26}, {"charges": "-1/-2", "above_valence_band_eV": 2.3, "below_conduction_band_eV": 0.03}]}, "ground_state": {"method": "r²SCAN", "program": "our DFT code", "energy_above_hull_meV_per_atom": 48, "magnetic_order": "none"}, "notes_on_the_results": {"notes": ["VASP then ran DD-RSH-CAM on eight of the defect's structures and on the perfect cell, with the atoms held. Those are the states that were stable in r²SCAN or might become so, with any other spin that lay lowest in PBEsol but that neither of the two could hold, and the hybrid hasn't tested any other charge. The valence-band top is the perfect cell's highest level, moved by r²SCAN's step from its k-point to the true top, and the gap of 2.3 eV is DD-RSH-CAM's by our DFT code. DD-RSH-CAM's share of exact exchange falls from 100% at short range to 16% at long range, which is the inverse of the crystal's electronic permittivity, and is half way between at 0.4 Å. In our tests DD-RSH-CAM gives Cu₂O its measured gap, but makes those of CuCl, CuBr and CuI 0.5 to 0.8 eV too wide. Our DFT code then ran each of VASP's DD-RSH-CAM supercells again, with its own PAW files, starting from VASP's spins, and sought no other spin. The hybrid's energies and forces, the potentials for its size corrections and the perfect cell's levels are all our DFT code's. VASP's runs give only the shapes and heights of the defect's orbitals, which decide whether a state counts, and the atoms' shares of the spin.", "As the Fermi level rises through the gap, the defect's charge goes from +2 to +1, then 0, then −1, then −2. (+2/+1) lies 1.13 eV above the valence-band top and 1.19 eV below the conduction-band bottom. (+1/0) lies 2.01 eV above the valence-band top and 0.32 eV below the conduction-band bottom. (0/−1) lies 2.07 eV above the valence-band top and 0.26 eV below the conduction-band bottom. (−1/−2) lies 2.30 eV above the valence-band top and 0.03 eV below the conduction-band bottom.", "Counting from the valence-band top, the study from r²SCAN's energies, in HSE06's gap of 1.7 eV, has (+2/+1) at 0.92 eV; (+1/0) at 1.26 eV; (0/−1) at 1.46 eV; (−1/−2) at 1.63 eV. That puts (+2/+1) 0.75 eV, (+1/0) 0.40 eV, (0/−1) 0.21 eV and (−1/−2) 0.04 eV below HSE06's conduction-band bottom.", "At a charge of +2, with two unpaired electrons and 96% of the atoms' spin on one V, it has 4 S at 2.29 to 2.33 Å and 2 Cu at 2.69 Å, where Cu had 4 S at 2.34 to 2.42 Å and 2 Cu at 2.48 Å. At a charge of +1, with three unpaired electrons and 96% of the atoms' spin on one V, it has 4 S at 2.38 Å and 2 Cu at 2.69 Å, where Cu had 4 S at 2.34 to 2.42 Å and 2 Cu at 2.48 Å. At a charge of 0, with two unpaired electrons and 82% of the atoms' spin on one V, it has 4 S at 2.34 to 2.55 Å, 1 In at 2.77 Å and 1 Cu at 2.82 Å, where Cu had 4 S at 2.34 to 2.42 Å and 2 Cu at 2.48 Å (of which 1 Cu is now 2.99 Å away), and lies 0.7 Å off the site. At a charge of −1, with three unpaired electrons and 91% of the atoms' spin on one V, it has 4 S at 2.38 to 2.67 Å, 1 In at 2.73 Å and 1 Cu at 2.80 Å, where Cu had 4 S at 2.34 to 2.42 Å and 2 Cu at 2.48 Å (of which 1 Cu is now 2.95 Å away), and lies 0.7 Å off the site. At a charge of −2, with two unpaired electrons and 82% of the atoms' spin on one V, it has 4 S at 2.37 to 2.70 Å and 2 In at 2.72 Å, where Cu had 4 S at 2.34 to 2.42 Å and 2 Cu at 2.48 Å (of which 2 Cu are now 2.91 Å away), and lies 0.7 Å off the site, and one S atom has moved 0.7 Å off its site.", "Where V has a partly filled d or f shell, its levels are less sure, since its structures and spins come from semilocal functionals, and a hybrid too can misplace such a shell. That near the conduction-band bottom, and at so high a charge, (−1/−2) may not lie in the gap at all, given the error of the correction for the cell's size.", "In r²SCAN another spin lay about as low at a charge of 0 and −1. The hybrid may not have been run with that spin, so such a charge may be more stable than it seems here.", "The charges 0 and −1 are stable by 0.11 eV at most, which is within this method's error, so they may not all be stable."]}, "run_times": {"this_property": ["Our DFT code, r²SCAN DFPT permittivity and Born charges with their ground state (12 atoms, 80 k-points, further k-points of its own for the field's response): 97 s on 16 vCPUs (Intel Xeon).", "Our DFT code, RPA@r²SCAN dielectric matrix at one q-point with its ground state (12 atoms, 2 k-points, 1,089 empty bands, 150 eV screening cutoff): 13 s on 16 vCPUs (AMD EPYC).", "Our DFT code, DD-RSH-CAM single point (12 atoms, 70 k-points): 91 s on 16 vCPUs (AMD EPYC).", "Our DFT code, DD-RSH-CAM's screened stand-in single point with band energies (12 atoms, 70 k-points, bands at 1 k-point): 80 s on 16 vCPUs (AMD EPYC).", "Our DFT code, r²SCAN single point (12 atoms, 36 k-points): 11 s on 4 vCPUs (Intel Xeon).", "Our DFT code, HSE06 single point with band energies (12 atoms, 70 k-points, bands at 1 k-point): 97 s on 16 vCPUs (AMD EPYC).", "Our DFT code, r²SCAN single point with band energies (12 atoms, 72 k-points, bands at 4 k-points): 20 s on 4 vCPUs (Intel Xeon).", "Our DFT code, r²SCAN DFPT Γ-point phonons, permittivity and Born charges with their ground state (12 atoms, 80 k-points, further k-points of its own for the field's response): 91 s on 16 vCPUs (Intel Xeon).", "pydefect, finite-size charge corrections, 77 runs: 1 to 4 s each on 4 vCPUs, summing to 2.8 min.", "Our DFT code, DD-RSH-CAM single point of a supercell, 9 runs (48 atoms, 1 k-point): from 83 s to 23 min (spin-polarised) on 4 vCPUs, summing to 71 min.", "Its runs, timed or not, include those on the perfect crystal, and the semilocal search for the defect's structures."]}}